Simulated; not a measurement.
{"formula": "ScRuRh2B", "space_group": "P4/mmm", "property": "Bader charges", "method": {"name": "r²SCAN, with Bader's analysis of the density", "program": "our DFT code", "known_error": "In our tests on over 100 crystals, our DFT code's and VASP's mean charges of an element differed by 0.01 e in the median, and by about 0.3 e at most, in perchlorates, where our DFT code's match a calculation with all the electrons."}, "notes": ["A Bader charge is not an oxidation state: in a salt it's usually smaller, and in an alloy it also counts how the atoms share the space.", "Our own script averages the atoms' charges, and gives any maximum of the density on a bond between two like atoms of a non-metal or metalloid to those atoms.", "Electrons between the atoms, as in an electride, count as an atom's unless the density has a maximum there."], "values": {"mean_charges_e": {"Sc": 1.67, "Ru": -0.41, "Rh": -0.58, "B": -0.1}, "mean_basin_volumes_Å3": {"Sc": 10.1, "Ru": 17.4, "Rh": 17.4, "B": 6.1}}, "structure": {"cell": {"a": 4.071, "c": 4.13}, "sites": [["Sc", "1a", 0, 0, 0], ["Ru", "1c", 0.5, 0.5, 0], ["Rh", "2e", 0, 0.5, 0.5], ["B", "1d", 0.5, 0.5, 0.5]], "relaxed_in": "r²SCAN", "starting_structure": "a calculated one from the Alexandria database"}, "ground_state": {"method": "r²SCAN", "program": "our DFT code", "energy_above_hull_meV_per_atom": 86, "magnetic_order": "none"}, "run_times": {"this_property": ["Our DFT code, r²SCAN single point with Bader charges (5 atoms, 1,296 k-points): 19 s on 4 vCPUs (AMD EPYC)."]}}